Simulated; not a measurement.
{"formula": "NaMoF4", "space_group": "P2_1/c", "property": "magnetic ground state among collinear orders", "method": {"name": "r²SCAN+U (U = 2.7 eV on Mo)", "program": "dft", "known_error": "On oxides and halides with a U in our tests, it told rightly whether a magnet has a net moment or is an antiferromagnet in 158 of 184, missed measured ordered moments by 0.3 μB on average, and gave an order to 10 of 11 that really have none. Its competing phases and elements may have used any of our builds. Put on one zero, their energies agreed within 0.13 meV per atom in nine of ten, but about one magnetic run in fifty ended in another state."}, "notes": ["The moments are spins alone, and a site's is that within a sphere whose radius is about 0.4 of its atom's shortest bond. That holds only a third to three quarters of a 4d or 5d ion's spin.", "A label such as F1 counts that element's sites, in the structure's order.", "The gap in r²SCAN+U may be too narrow, but a U on Mo or W can also open a gap in a crystal that is really a metal."], "caution": "Some of these results are doubtful; see the notes after them.", "values": {"magnetic_order": "antiferromagnetic", "kind_of_order_is_decided_in_this_method": true, "net_moment_μB_per_formula_unit": 0.0, "site_moments_μB": {"Mo": [1.68, -1.68], "F1": [0.04, -0.04], "F2": [0.04, -0.04], "F3": [0.04, -0.04]}, "list_of_orders": [{"order": "spins opposed in none of the Mo–Mo pairs at 3.86 Å, all at 3.88 Å, all at 5.14 Å and none at 6.11 Å", "energy_meV_per_magnetic_atom": -1.1}, {"order": "the ground state's order (spins opposed in none of the Mo–Mo pairs at 3.86 Å, all at 3.88 Å, all at 5.14 Å and all at 6.11 Å)", "energy_meV_per_magnetic_atom": -1.1}, {"order": "spins opposed in all of the Mo–Mo pairs at 3.86 Å, all at 3.88 Å, none at 5.14 Å and all at 6.11 Å", "energy_meV_per_magnetic_atom": -0.2}, {"order": "spins opposed in all of the Mo–Mo pairs at 3.86 Å, all at 3.88 Å, none at 5.14 Å and none at 6.11 Å", "energy_meV_per_magnetic_atom": -0.1}, {"order": "parallel spins", "energy_meV_per_magnetic_atom": 0}]}, "structure": {"cell": {"a": 7.949, "b": 5.56, "c": 7.712, "beta": 99.43}, "sites": [["Na", "4e", 0.1533, 0.2412, 0.3565], ["Mo", "4e", 0.3293, 0.7453, 0.1938], ["F", "4e", 0.1051, 0.5762, 0.192], ["F", "4e", 0.2106, 0.0504, 0.1043], ["F", "4e", 0.3264, 0.6041, 0.9419], ["F", "4e", 0.4354, 0.0796, 0.805]], "relaxed_in": "r²SCAN+U (U = 2.7 eV on Mo)", "starting_structure": "a guess, made by putting other elements into another crystal's structure, and relaxing or resizing it with learned potentials"}, "ground_state": {"method": "r²SCAN+U", "program": "dft", "energy_above_hull_meV_per_atom": 0}, "notes_on_the_results": {"notes": ["By their coarse meshes of k-points, the list's energies can be several meV off.", "The crystal's relaxation moved far from the starting structure.", "Spins are parallel out to 3.86 Å, and opposed in all of the Mo–Mo pairs at 3.88 Å and in all at 5.14 Å. The spins form alternating (010) layers, 2.8 Å apart.", "This is the lowest state found from 14 collinear starts. The list's distances and energies, per Mo, are from rougher runs with fewer k-points, on the structure relaxed from parallel spins. With the full k-points, and relaxed only where that promised a gain, this state lies 1.1 meV per Mo below parallel spins. Relaxing this order promised next to no gain, so its structure is the one to which the parallel start relaxed. The list leaves out further states, from −0.1 up."]}}